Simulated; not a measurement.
{"formula": "La2NbO5", "space_group": "Pnma", "property": "pair of antisites", "of": {"defect": "La and Nb on each other's sites", "charge": 0}, "method": {"name": "r²SCAN supercell, relaxed in a fixed cell", "program": "dft", "known_error": "It wasn't checked against measurement; in our tests larger cells changed it by up to 0.52 eV, and may change it by more where the two atoms aren't neighbours or leave their sites."}, "notes": ["An element's sites are numbered in the order in which the structure lists them.", "The remaining notes are on the crystal's structure and ground state.", "Without a U, r²SCAN can turn an insulating oxide or halide with moments into a metal.", "r²SCAN can give a metal moments that are too large, or that the real one lacks, and can choose the wrong order."], "caution": "The crystal's structure or ground state is in some doubt; see the notes after the results.", "values": {"energy_to_exchange_two_nearby_atoms_eV": null}, "structure": {"cell": {"a": 11.217, "b": 3.98, "c": 11.443}, "sites": [["La", "4c", 0.0984, 0.25, 0.2218], ["La", "4c", 0.1278, 0.25, 0.5717], ["Nb", "4c", 0.1832, 0.25, 0.881], ["O", "4c", 0.0397, 0.25, 0.7915], ["O", "4c", 0.2333, 0.25, 0.0442], ["O", "4c", 0.2633, 0.25, 0.3826], ["O", "4c", 0.2818, 0.25, 0.7382], ["O", "4c", 0.4969, 0.25, 0.0964]], "relaxed_in": "r²SCAN", "starting_structure": "a calculated one from the Alexandria database"}, "ground_state": {"method": "r²SCAN", "program": "dft", "energy_above_hull_meV_per_atom": 91, "magnetic_order": "ferromagnetic", "kind_of_order_is_decided_in_this_method": false}, "notes_on_the_results": {"notes": ["Its energy isn't settled. Of the 43 atoms over 5.1 Å away, it moves 1 by more than the 0.5 Å that is allowed. The largest such move is O's 1.07 Å, so the supercell may be too small for it, or the crystal unstable. The crystal itself has a lower form, into which the defect lets it relax. With both atoms back on their own sites, the supercell of 96 atoms relaxes to 11 meV per atom under the crystal, or 1.06 eV in all. There O has moved furthest, by 0.84 Å, and to within 0.1 Å the space group is P1. In a supercell of 96 atoms that repeats every 11.2 Å, the calculation gave 1.46 eV for the exchange of La1–Nb (3.64 Å). The swap is set against the supercell relaxed without it, which lies 1.06 eV under the undistorted crystal. The cell's net moment changed by −4.00 μB. A lone swap's energy in this crystal may be very different, so nothing here counts as a value. A learned potential (PET-OMat) finds the crystal itself ready to distort, as DFT does, so DFT started from the undistorted crystal. Other minima weren't looked for, and one may be lower.", "The remaining notes are on the crystal's structure and ground state.", "The magnetic order is undecided, since the lowest states are too close to rank with confidence."]}, "run_times": {"this_property": ["The learned potential PET-OMat, relaxations of a supercell with an antisite pair (96 atoms, 5 defect positions): 2.0 min on 16 vCPUs (AMD EPYC).", "r²SCAN relaxation in a fixed cell, 8 runs (96 atoms, 3×3×3 k-mesh, spin-polarised): from 17 min (12 steps) to 66 min (61 steps) on 16 vCPUs (AMD EPYC), summing to 4.1 h.", "r²SCAN single point, 9 runs (spin-polarised): from 26 s (32 atoms, 81 k-points) to 9.1 min (96 atoms, 3×3×3 k-mesh) on 16 vCPUs (AMD EPYC), summing to 48 min.", "r²SCAN single point, 2 runs (96 atoms, 96 k-points, spin-polarised): 10 to 11 min each on 32 vCPUs (AMD EPYC).", "Together these used 90 vCPU-hours.", "Its runs, timed or not, include those on the perfect crystal."]}}